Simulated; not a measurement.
{"formula": "Ag3Sc3SnSe8", "space_group": "R-3m", "property": "relaxed structure and formation energy", "method": {"name": "r²SCAN", "program": "dft", "known_error": "On compounds other than oxides and halides in our tests, it missed measured formation enthalpies by 0.06 eV per atom and volumes by 1.6% on average. Its competing phases and elements may have used any of our builds. Put on one zero, their energies agreed within 0.13 meV per atom in nine of ten, but about one magnetic run in fifty ended in another state."}, "notes": ["A learned potential took the relaxation's first steps, and DFT finished it. No distortion of lower symmetry was looked for, except any that an order of spins or orbitals brings, so the crystal may be unstable against one.", "The values with spin–orbit coupling rest on a further run, with no atom moved. All the others leave it out.", "The hull is built from a list of measured and predicted phases of these elements, in the same method. Most of those were relaxed by a learned potential and then loosely by DFT, which in a few left the potential's cell as it was.", "In our tests the cohesive energies of 22 transition metals missed by 0.4 eV per atom on average, and a compound carries its elements' errors in proportion.", "A label such as Se1 counts that element's sites, in the structure's order.", "Our list of phases has no other structure of this formula, so none was compared.", "r²SCAN puts Cu's and Ag's filled d levels too high, so such a compound's gap is typically 0.6 to 1.1 eV too narrow, and can close."], "caution": "Some of these results are doubtful; see the notes after them.", "values": {"formation_energy_eV_per_atom": -1.077, "energy_above_hull_meV_per_atom": 41, "cohesive_energy_eV_per_atom": 4.02, "band_gap_eV": 0.0, "states_at_fermi_level_per_eV_per_atom": 0.03, "unenhanced_sommerfeld_coefficient_mJ_per_K2_per_mol_of_atoms": 0.07, "density_g_per_cm3": 5.72, "volume_Å3_per_atom": 23.39, "magnetic_order": "none", "formation_energy_with_spin_orbit_eV_per_atom": -1.073, "band_gap_with_spin_orbit_eV": 0.0, "states_at_fermi_level_with_spin_orbit_per_eV_per_atom": 0.03, "dimensions_of_bonding": 3, "is_polar": false, "nearest_neighbours_Å": {"Sc–Se": 2.71, "Sn–Se": 2.72, "Ag–Se": 2.86}, "neighbours": {"Ag": "6 Se (4 at 2.86 and 2 at 2.90 Å) [AgSe₆ octahedron, angles 85 to 95°]", "Sc": "6 Se (2 at 2.71 and 4 at 2.74 Å) [ScSe₆ octahedron]", "Sn": "6 Se at 2.72 Å [SnSe₆ octahedron]", "Se1": "3 Sc at 2.71 Å and 3 Ag at 2.90 Å", "Se2": "1 Sn at 2.72 Å, 2 Sc at 2.74 Å and 2 Ag at 2.86 Å"}, "shortest_distances_of_other_pairs_Å": {"Ag–Ag": 3.9, "Sc–Sc": 3.9, "Sc–Sn": 3.9}, "lowest_mixture_of_other_formulas": [{"formula": "Sc2Se3", "space_group": "Fddd", "share_of_atoms": 0.5, "formation_energy_eV_per_atom": -1.97, "structure_is_from": "the Materials Project"}, {"formula": "Ag8SnSe6", "space_group": "Pmn2_1", "share_of_atoms": 0.375, "formation_energy_eV_per_atom": -0.212, "structure_is_from": "the Materials Project"}, {"formula": "SnSe2", "space_group": "P-3m1", "share_of_atoms": 0.125, "formation_energy_eV_per_atom": -0.426, "structure_is_from": "the Materials Project"}], "energy_above_that_mixture_meV_per_atom": 41}, "structure": {"cell": {"a": 7.81, "c": 19.923}, "sites": [["Ag", "9d", 0.5, 0, 0.5], ["Sc", "9e", 0.5, 0, 0], ["Sn", "3a", 0, 0, 0], ["Se", "6c", 0, 0, 0.2582], ["Se", "18h", 0.1678, 0.8322, 0.589]], "relaxed_in": "r²SCAN", "before_relaxation": {"source": "a calculated one from the Alexandria database", "space_group": "R-3m", "cell": {"a": 7.85, "c": 19.996}, "sites": [["Ag", "9d", 0.5, 0, 0.5], ["Sc", "9e", 0.5, 0, 0], ["Sn", "3a", 0, 0, 0], ["Se", "6c", 0, 0, 0.2579], ["Se", "18h", 0.1664, 0.8336, 0.5886]]}}, "notes_on_the_results": {"notes": ["The states at the Fermi level are averaged over about 0.1 eV. Its bands overlap so little that this average may be what gives it most of them, so they and the Sommerfeld coefficient are only rough.", "Through its 6 Se, Ag shares edges with 4 Ag, 4 Sc and 2 Sn, and corners with 6 Sc. Through its 6 Se, Sc shares edges with 4 Ag, 4 Sc and 2 Sn, and corners with 6 Ag. Through its 6 Se, Sn shares edges with 6 Ag and 6 Sc.", "The formation energy is relative to fcc Ag, hcp Sc (ferromagnetic in r²SCAN, unlike the real metal; the moments lower that metal by about 40 meV per Sc atom), grey Sn and trigonal Se.", "No lower state came from starting with parallel spins.", "Any gap is under 0.05 eV, as the valence and conduction bands touch or nearly do.", "With spin–orbit coupling it has no gap, as the valence and conduction bands overlap by at least 0.12 eV. Without it there is none, as they overlap by at least 0.02 eV. The two overlaps come from different k-points, so a change in them needn't all be the coupling's."]}, "run_times": {"relaxation_and_ground_state": ["The learned potential PET-MAD, first guess at the structure, which DFT may not use (15 atoms): 10 s on 4 vCPUs (Intel Xeon).", "r²SCAN single point, 4 runs (15 atoms): from 12 s (98 k-points, light settings) to 21 s (98 k-points, spin-polarised, light settings) on 4 vCPUs (AMD EPYC), summing to 69 s.", "r²SCAN single point (15 atoms, 320 k-points): 12 s on 16 vCPUs (AMD EPYC).", "r²SCAN relaxation (15 atoms, 5×5×5 k-mesh, 5 steps): 13 s on 16 vCPUs (AMD EPYC).", "r²SCAN single point with band energies, 2 runs (15 atoms, 5×5×5 k-mesh): 17 s (bands at 91 k-points) and 27 s (bands at 248 k-points) on 16 vCPUs (AMD EPYC).", "r²SCAN single point with band energies (15 atoms, 5×5×5 k-mesh, bands at 13 k-points): 22 s on 4 vCPUs (AMD EPYC).", "r²SCAN single point with density of states (15 atoms, 4×4×4 k-mesh, 8×8×8 k-mesh for the density of states): 14 s on 16 vCPUs (AMD EPYC).", "r²SCAN+SOC single point with density of states (15 atoms, 4×4×4 k-mesh, 8×8×8 k-mesh for the density of states): 40 s on 16 vCPUs (AMD EPYC).", "r²SCAN+SOC single point with band energies (15 atoms, 4×4×4 k-mesh, bands at 9 k-points): 20 s on 16 vCPUs (AMD EPYC).", "Together these used 45 vCPU-minutes."]}}